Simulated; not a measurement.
{"formula": "MgZnSe2", "space_group": "Pmn2_1", "property": "point defect", "of": {"defect": "Al on Mg's site"}, "method": {"name": "DD-RSH-CAM supercell at one k-point, with the atoms held where r²SCAN+rVV10 left them after a search in PBEsol, and corrected for its size", "program": "VASP 6.6.1, with our DFT code for the band gap and the permittivities, and pydefect 0.10.1 for the correction", "known_error": "Seventeen donors' levels were 0.19 eV from measured ones on average, but the six deeper than 0.1 eV were 0.4 off and the worst 1.7."}, "notes": ["Charges from +1 to −1 were calculated, in a supercell of 48 atoms whose images lie 9.8 Å apart. There, at one mean-value k-point, away from Γ, VASP relaxed twelve defect structures with PBEsol, and then, with r²SCAN+rVV10, the best at each charge that the defect held. A relaxation stops, often at its first step in the second functional, once it is predicted to gain under 4 meV more in the first or 8 meV in the second, and that gain is counted. One that runs out of steps may have up to 50 meV left. The size correction (after Kumagai and Oba) uses a static permittivity of 7.6 to 8.2 by axis.", "Only the nearest neighbours are listed, so longer bonds may be left out.", "The remaining notes are on the crystal's structure and ground state.", "The gap in r²SCAN+rVV10 is typically 20 to 30% too narrow, by our tests."], "caution": "Some of these results are doubtful; see the notes after them.", "values": {"host_band_gap_eV": 3.81, "stable_charges": [1, -1], "further_charges_may_be_stable": true, "transition_levels": [{"charges": "+1/-1", "above_valence_band_eV": 3.66, "below_conduction_band_eV": 0.16}]}, "structure": {"cell": {"a": 4.079, "b": 7.131, "c": 6.657}, "sites": [["Mg", "2a", 0, 0.0864, 0], ["Zn", "2a", 0, 0.4209, 0.499], ["Se", "2a", 0, 0.0958, 0.6168], ["Se", "2a", 0, 0.4262, 0.129]], "relaxed_in": "r²SCAN+rVV10", "starting_structure": "a calculated one from the Alexandria database"}, "ground_state": {"method": "r²SCAN+rVV10", "program": "our DFT code", "energy_above_hull_meV_per_atom": 27, "magnetic_order": "none"}, "notes_on_the_results": {"notes": ["VASP then ran DD-RSH-CAM on three of the defect's structures and on the perfect cell, with the atoms held. Those are the states that were stable in r²SCAN or might become so, and the hybrid hasn't tested any other charge. The valence-band top is the perfect cell's highest level, moved by r²SCAN's step from its k-point to the true top, and the gap of 3.8 eV is DD-RSH-CAM's by our DFT code. DD-RSH-CAM's share of exact exchange falls from 100% at short range to 19% at long range, which is the inverse of the crystal's electronic permittivity, and is half way between at 0.4 Å.", "As the Fermi level rises through the gap, the defect's charge goes from +1 to −1. (+1/−1) lies 3.66 eV above the valence-band top and 0.16 eV below the conduction-band bottom. It takes more than one electron at once (negative U), and there the charge 0 lies 0.12 eV higher by a hydrogen-like estimate.", "Counting from the valence-band top, the study from r²SCAN+rVV10's energies, in HSE06's gap of 3.0 eV, has (+1/0) shallow, about 0.04 eV from the conduction-band bottom by a hydrogen-like model.", "At a charge of +1, it has 4 Se at 2.40 to 2.43 Å, where Mg had 4 Se at 2.54 to 2.57 Å. At a charge of −1, it has 1 Zn at 2.45 Å and 4 Se at 2.46 to 2.89 Å, where Mg had 4 Se at 2.54 to 2.57 Å, and lies 0.7 Å off the site, and one Zn atom has moved 1.4 Å towards the defect's site.", "A charge of 0 came out stable in r²SCAN, and here its energy is only an estimate, so the level that skips it may be false.", "Another form of this crystal is 3 meV per atom lower, so this one may be unstable to a distortion that this supercell can't hold."]}, "run_times": {"this_property": ["Our DFT code, r²SCAN DFPT permittivity and Born charges with their ground state (8 atoms, 90 k-points, further k-points of its own for the field's response): 33 s on 16 vCPUs (AMD EPYC).", "Our DFT code, RPA@r²SCAN dielectric matrix at one q-point with its ground state (8 atoms, 2 k-points, 808 empty bands, 150 eV screening cutoff): 12 s on 16 vCPUs (AMD EPYC).", "Our DFT code, DD-RSH-CAM single point (8 atoms, 54 k-points): 55 s on 16 vCPUs (AMD EPYC).", "Our DFT code, r²SCAN single point, 2 runs (8 atoms): 9 s (54 k-points) and 15 s (192 k-points) on 4 vCPUs (AMD EPYC).", "Our DFT code, r²SCAN single point with band energies, 3 runs (8 atoms): from 8 s (54 k-points, bands at 4 k-points) to 15 s (108 k-points, bands at 4 k-points) on 4 vCPUs (AMD EPYC), summing to 37 s.", "Our DFT code, HSE06 single point (8 atoms, 54 k-points): 28 s on 16 vCPUs (AMD EPYC).", "Our DFT code, r²SCAN DFPT Γ-point phonons, permittivity and Born charges with their ground state (8 atoms, 90 k-points, further k-points of its own for the field's response): 63 s on 16 vCPUs (AMD EPYC).", "pydefect, finite-size charge corrections, 16 runs: 2 to 3 s each on 4 vCPUs (AMD EPYC), summing to 37 s.", "Its runs, timed or not, include those on the perfect crystal, and the semilocal search for the defect's structures."]}}